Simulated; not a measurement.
{"formula": "YAu2Zn3", "space_group": "C2/m", "property": "orbital make-up of the electronic states", "method": {"name": "r²SCAN, with Löwdin's projections of the states", "program": "our DFT code", "known_error": "In our tests on 61 crystals, our DFT code and VASP agreed within 0.05 eV on a centre and 1 point on a share nine times in ten, but another choice of orbitals often changes a share by 10 to 60% of itself, and typically moves a centre by 0.1 eV, or by 0.3 for an early metal's d and 0.7 for a metal's p."}, "notes": ["Our DFT code projects the states on free atoms' orbitals, made orthogonal by Löwdin's method, and our own script averages over energy, so counts and shares are approximate.", "A shell's centre is the mean energy of the middle 80% of its filled states, over all its element's atoms, and its marks are the means around their 10% and 90% points. Its count includes its share of the bonds, so a formally empty shell has one too.", "In our tests against measurement (in arXiv:1505.05245 and arXiv:2007.11150), r²SCAN put the d states of Zn and Cd 1.6 to 3.2 eV too high.", "Energies are from the Fermi level, and states are counted down to −12 eV, or −17 for Y 4d and Zn 3d. A shell may have gaps between its marks, so its centre is a mean and needn't be a level. Weight in a distant band can pull a mark far out, and the centre too.", "Densities of states are of both spins, and are converged to about 5%, except beside narrow peaks and in dips. Those at the Fermi level are averaged over about 0.1 eV, so beside a steep edge they take in its tail.", "The d shell of Y is wide enough to take in part of the neighbours' states, so its weight in the filled states and at the Fermi level can be too high.", "These states are calculated without spin–orbit coupling, which would split Au 5d."], "caution": "Some of these results are doubtful; see the notes after them.", "structure": {"cell": {"a": 13.858, "b": 4.176, "c": 8.473, "beta": 117.27}, "sites": [["Y", "4i", 0.1383, 0, 0.0179], ["Au", "4i", 0.2169, 0, 0.732], ["Au", "4i", 0.4532, 0, 0.8146], ["Zn", "4i", 0.0527, 0, 0.3894], ["Zn", "4i", 0.2966, 0, 0.4842], ["Zn", "4i", 0.4081, 0, 0.3107]], "relaxed_in": "r²SCAN", "starting_structure": "a calculated one from the Alexandria database"}, "values": {"filled_shells": {"Y 4d": {"electrons_per_atom": 2.3, "centre_eV": -2.46, "lower_mark_eV": -6.2, "upper_mark_eV": -0.3}, "Au 5d": {"electrons_per_atom": 9.7, "centre_eV": -5.1, "lower_mark_eV": -6.5, "upper_mark_eV": -4.0}, "Zn 3d": {"electrons_per_atom": 10.0, "centre_eV": -7.63, "lower_mark_eV": -8.2, "upper_mark_eV": -6.9}}, "states_at_the_fermi_level_per_eV_per_atom": 0.37, "mean_states_per_eV_per_atom_in_ranges_from_the_fermi_level": {"−1.5 to 0 eV": 0.39, "−0.3 to 0 eV": 0.42, "0 to 0.3 eV": 0.34, "0 to 1.5 eV": 0.33}, "shares_at_the_fermi_level_percent": {"Y 4d": 34, "Au 5d": 5, "Zn 3d": 1, "the rest": 59}, "states_at_the_fermi_level_per_eV_per_atom_of_its_element": {"Y 4d": 0.76, "Au 5d": 0.06, "Zn 3d": 0.006}}, "ground_state": {"method": "r²SCAN", "program": "our DFT code", "energy_above_hull_meV_per_atom": 53, "magnetic_order": "none"}, "notes_on_the_results": {"notes": ["Within 1.5 eV of the Fermi level the density of states, per eV and atom and averaged over about 0.1 eV, is highest (0.51) at −0.40 eV. Within 1.5 eV of the Fermi level it is lowest (0.29) at the lower end of that range.", "The rest of the states lies in shells that aren't named, such as most elements' outer s, or in no orbital, as between the atoms. At the Fermi level it is so large that the named shells are a poor description. Most metals' empty p shells aren't projected on, so their neighbours' counts and shares take in part of that weight.", "The remaining notes are on the crystal's structure and ground state.", "The crystal lies 53 meV per atom above another structure of this formula, one from OQMD in space group P6/mmm."]}, "run_times": {"this_property": ["Our DFT code, r²SCAN single point with density of states (12 atoms, 10×10×10 k-mesh, 18×18×18 k-mesh for the density of states): 4.3 min on 16 vCPUs (Intel Xeon)."]}}